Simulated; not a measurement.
{"formula": "Ba6IrAu2", "space_group": "Pnnm", "property": "Bader charges", "method": {"name": "r²SCAN, with Bader's analysis of the density", "program": "our DFT code", "known_error": "In our tests on over 100 crystals, our DFT code's and VASP's mean charges of an element differed by 0.01 e in the median, and by about 0.3 e at most, in perchlorates, where our DFT code's match a calculation with all the electrons."}, "notes": ["A Bader charge is not an oxidation state: in a salt it's usually smaller, and in an alloy it also counts how the atoms share the space.", "Our own script averages the atoms' charges, and gives any maximum of the density on a bond between two like atoms of a non-metal or metalloid to those atoms.", "Electrons between the atoms, as in an electride, count as an atom's unless the density has a maximum there.", "The values leave out spin–orbit coupling."], "structure": {"cell": {"a": 7.648, "b": 8.08, "c": 13.646}, "sites": [["Ba", "4g", 0.2191, 0.3147, 0], ["Ba", "8h", 0.2295, 0.8426, 0.158], ["Ir", "2a", 0, 0, 0], ["Au", "4f", 0, 0.5, 0.1774]], "relaxed_in": "r²SCAN", "starting_structure": "a calculated one from the Alexandria database"}, "values": {"mean_charges_e": {"Ba": 0.89, "Ir": -2.11, "Au": -1.62}, "mean_basin_volumes_Å3": {"Ba": 45.0, "Ir": 46.1, "Au": 52.7}}, "ground_state": {"method": "r²SCAN", "program": "our DFT code", "energy_above_hull_meV_per_atom": 0, "magnetic_order": "none"}, "run_times": {"this_property": ["Our DFT code, r²SCAN single point with Bader charges (18 atoms, 120 k-points): 42 s on 16 vCPUs (Intel Xeon)."]}}